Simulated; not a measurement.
{"material": "P6₃/mmc Hf(0001) on Cmcm YGe₃(010)", "family": "joints between two conductors", "design": {"substrate": "YGe3", "film": "Hf", "fit": 1}, "method": "One abrupt interface between two stoichiometric slabs in vacuum, at 0 K, with the film strained to the substrate. Indices are on the axes of each space group's standard setting. Each crystal was relaxed beforehand in r²SCAN+rVV10 in VASP. The learned potential PET-MAD ranked its faces and endings, and with D3 chose the arrangement, and but for magnetic metals and some other magnets set the film's thinning and inner displacements and each slab's far face, which DFT holds as they are. r²SCAN+rVV10 in our DFT code (PAW, 480 eV, dipole correction) relaxed up to 6 Å on each side of the interface, and the same atoms of each slab alone, for up to three pairs of endings. The values are those of the pair with the highest work of separation less the cost of its two cuts, which is the potential's less what the bare slabs gain in DFT.", "check_against_measurements": {"summary": "The works were compared with published values for 30 pairs. The 6 pairs of solid elements, whose values rest on estimated surface energies, were 0.27 J/m² off (root mean square), but the 24 of a metal on a carbide, nitride or boride, mostly measured as liquid drops and then raised by 28% (the median by which the solid metals' calculated surface energies exceed their liquids' measured surface tensions), were 1.3 J/m² too high on average, and their differences hardly beat predicting none (1.15 against 1.26 J/m²). The work functions of 41 faces, nearly all of elements, were 0.31 eV off, and 0.11 eV too low on average. Works between other compounds, and the distance, are unchecked. About a fifth of the library was added after this comparison: most of its magnets, ordered alloys and semimetals, every crystal of over 24 atoms, and those with Pr, Nd or a noble gas.", "properties": {"work of separation": {"bar": "missed, with an error in a change of 1.18 J/m², against a bar of 0.45 and 1.44 for predicting no change", "least_change_taken_as_resolved": "1.45 J/m²"}, "contact potential": {"bar": "missed, with an error in a change of 0.41 eV, against a bar of 0.30 and 0.82 for predicting no change", "least_change_taken_as_resolved": "0.45 eV"}}}, "warnings": ["Nothing tests how far the two crystals would react in time, or whether this interface could be grown. Other faces, endings or oxygen contents can give very different values."], "caution": "Some of these results are doubtful; see the notes after them.", "substrate": {"formula": "YGe3", "space_group": "Cmcm", "lattice_lengths_A": [3.998, 21.045, 3.886], "face": "(010)", "cells_in_the_ending": 1, "outer_planes_before_relaxing": "Ge₂, Y at 2.3 Å", "on_the_relaxed_bare_face": "each element's outermost atom lies at a depth of 0.0 Å for Ge and 3.0 Å for Y", "bare_work_function_eV": 4.77}, "film": {"formula": "Hf", "space_group": "P6_3/mmc", "lattice_lengths_A": [3.183, 3.183, 5.022], "face": "(0001)", "cells_in_the_ending": 1, "outer_planes_before_relaxing": "Hf, Hf at 2.5 Å", "note": "The lattice lengths are the unstrained crystal's, and the bare levels the strained film's.", "bare_work_function_eV": 4.66}, "fit": "9 cells of Hf(0001) on 5 of YGe₃(010), with [1-100] along [101], in 77.7 Å² and 125 atoms; the film is strained by +1.6% and −3.1% in the plane and +0.1% along its normal", "values": {"work_of_separation_J_per_m2": 4.29, "shortest_distance_across_A": 2.76, "contact_potential_eV": -0.12}, "standard_errors": {}, "definitions": {"work_of_separation_J_per_m2": "The energy to part the interface into two relaxed slabs, with the film still strained.", "shortest_distance_across_A": "The shortest distance between an atom of the substrate and one of the film.", "contact_potential_eV": "The film's work function less the substrate's, on the bare faces that join."}, "search": ["the learned potential PET-MAD, with D3's dispersion, relaxed 30 placings of 3 pairs of endings, and has a work of separation of 4.57 J/m² for this one", "YGe₃ ends, before relaxing and in one cell of its face, in Ge₂, Y at 2.3 Å", "Hf ends, before relaxing and in one cell of its face, in Hf, Hf at 2.5 Å"], "other_endings": ["in the same DFT with YGe₃ ending in Ge₂, Ge₂ at 2.5 Å, which ranks 0.62 J/m² behind: contact potential −0.10 eV and work of separation 3.94 J/m², with a bare work function of 4.75 eV for YGe₃ and Hf–Ge nearest across (its joined cell's furthest atom, of Hf, moved 0.15 Å)"], "bonding": "shortest distance across 2.76 Å (Hf–Ge, the film's atom first); contacts within 1.17 times their covalent radii and 0.7 Å of both atoms' shortest: Hf–Ge 36.0 per nm² at 2.76–3.30 Å", "structure": {"cell_A": [[3.886, 3.998, 0.0], [-11.659, 7.997, 0.0], [0.0, 0.0, 44.8]], "symbols": "Ge Ge Y Ge Ge Y Ge Ge Ge Ge Y Ge Ge Y Ge Ge Ge Ge Y Ge Ge Y Ge Ge Ge Ge Y Ge Ge Y Ge Ge Ge Ge Y Ge Ge Y Ge Ge Ge Ge Y Ge Ge Y Ge Ge Ge Ge Y Ge Ge Y Ge Ge Ge Ge Y Ge Ge Y Ge Ge Ge Ge Y Ge Ge Y Ge Ge Ge Ge Y Ge Ge Y Ge Ge Hf Hf Hf Hf Hf Hf Hf Hf Hf Hf Hf Hf Hf Hf Hf Hf Hf Hf Hf Hf Hf Hf Hf Hf Hf Hf Hf Hf Hf Hf Hf Hf Hf Hf Hf Hf Hf Hf Hf Hf Hf Hf Hf Hf Hf", "substrate_atoms": 80, "positions_from_the_learned_potential_A": [[-6.8, 9.98, 6.89], [-4.83, 8.0, 6.91], [-4.86, 9.99, 9.36], [-6.8, 7.99, 10.24], [-4.86, 8.0, 11.85], [-6.8, 10.0, 12.81], [-6.8, 8.0, 15.05], [-8.74, 6.0, 15.1], [-6.8, 8.0, 17.52], [-8.74, 6.0, 17.57], [-4.86, 8.0, 19.81], [-6.8, 10.0, 20.77], [-8.74, 6.0, 22.36], [-10.69, 7.99, 23.35], [-6.74, 9.99, 25.62], [-4.82, 8.05, 25.65], [-2.91, 5.99, 6.89], [-0.94, 4.0, 6.91], [-0.97, 5.99, 9.36], [-2.92, 3.99, 10.24], [-0.97, 4.0, 11.85], [-2.91, 6.0, 12.81], [-2.91, 4.0, 15.05], [-0.97, 6.0, 15.1], [-2.91, 4.0, 17.52], [-0.97, 6.0, 17.57], [-0.97, 4.0, 19.81], [-2.91, 6.0, 20.77], [-0.96, 6.0, 22.35], [-2.9, 7.99, 23.29], [-2.86, 6.0, 25.59], [-0.96, 3.94, 25.65], [-6.8, 5.99, 6.89], [-4.83, 4.0, 6.91], [-4.86, 5.99, 9.36], [-2.92, 7.99, 10.24], [-4.86, 4.0, 11.85], [-6.8, 6.0, 12.81], [-2.91, 8.0, 15.05], [-4.86, 6.0, 15.1], [-2.91, 8.0, 17.52], [-4.86, 6.0, 17.57], [-4.86, 4.0, 19.81], [-6.8, 6.0, 20.77], [-4.86, 6.01, 22.35], [-6.8, 8.01, 23.32], [-6.87, 5.97, 25.6], [-4.88, 4.08, 25.58], [0.97, 1.99, 6.89], [-8.72, 8.0, 6.91], [-8.74, 9.99, 9.36], [-10.69, 7.99, 10.24], [-8.74, 8.0, 11.85], [0.97, 2.0, 12.81], [-10.69, 8.0, 15.05], [-8.74, 10.0, 15.1], [-10.69, 8.0, 17.52], [-8.74, 10.0, 17.57], [-8.74, 8.0, 19.81], [0.97, 2.0, 20.77], [-8.75, 10.0, 22.36], [0.97, 4.0, 23.32], [0.91, 1.97, 25.6], [-8.74, 7.92, 25.62], [0.97, 5.99, 6.89], [2.94, 4.0, 6.91], [-0.97, 2.0, 9.36], [0.97, 3.99, 10.24], [2.91, 4.0, 11.85], [0.97, 6.0, 12.81], [0.97, 4.0, 15.05], [-0.97, 2.0, 15.1], [0.97, 4.0, 17.52], [-0.97, 2.0, 17.57], [2.91, 4.0, 19.81], [-2.91, 2.0, 20.77], [-0.97, 2.0, 22.36], [-2.92, 4.02, 23.3], [-2.89, 2.07, 25.62], [2.89, 4.12, 25.63], [-1.19, 2.22, 37.91], [0.6, 1.79, 35.48], [-1.19, 2.21, 32.91], [0.6, 1.75, 30.38], [-1.18, 2.16, 27.86], [-3.35, 4.44, 37.91], [-1.55, 4.01, 35.48], [-3.35, 4.43, 32.91], [-1.55, 3.97, 30.39], [-3.3, 4.35, 27.82], [-0.32, 5.33, 37.91], [1.47, 4.9, 35.48], [-0.33, 5.32, 32.91], [1.44, 4.92, 30.4], [-0.42, 5.4, 27.93], [-5.51, 6.67, 37.91], [-3.71, 6.23, 35.48], [-5.51, 6.65, 32.91], [-3.67, 6.2, 30.36], [-5.47, 6.58, 27.91], [-2.48, 7.55, 37.91], [-0.69, 7.12, 35.48], [-2.49, 7.54, 32.91], [-4.6, 3.17, 30.38], [-2.58, 7.63, 27.82], [-7.66, 8.89, 37.91], [-5.87, 8.45, 35.48], [-7.67, 8.87, 32.91], [-5.85, 8.43, 30.39], [-7.68, 8.86, 27.98], [-4.64, 9.78, 37.91], [-6.74, 5.34, 35.48], [-4.64, 9.76, 32.91], [-6.76, 5.35, 30.39], [-4.7, 9.81, 27.85], [1.84, 3.11, 37.91], [-8.03, 10.67, 35.48], [1.83, 3.1, 32.91], [-8.02, 10.71, 30.37], [1.77, 3.12, 27.95], [-10.69, 8.0, 37.91], [-8.9, 7.56, 35.48], [-10.69, 7.98, 32.91], [-8.93, 7.55, 30.39], [-10.71, 7.99, 27.71]], "relaxed_positions_A": [[-6.8, 9.98, 6.89], [-4.83, 8.0, 6.91], [-4.86, 9.99, 9.36], [-6.8, 7.99, 10.24], [-4.86, 8.0, 11.85], [-6.8, 10.0, 12.81], [-6.8, 8.0, 15.05], [-8.74, 6.0, 15.1], [-6.8, 8.0, 17.52], [-8.74, 6.0, 17.57], [-4.86, 8.0, 19.81], [-6.8, 10.0, 20.77], [-8.74, 6.0, 22.35], [-10.7, 7.99, 23.33], [-6.73, 10.02, 25.64], [-4.81, 8.04, 25.68], [-2.91, 5.99, 6.89], [-0.94, 4.0, 6.91], [-0.97, 5.99, 9.36], [-2.92, 3.99, 10.24], [-0.97, 4.0, 11.85], [-2.91, 6.0, 12.81], [-2.91, 4.0, 15.05], [-0.97, 6.0, 15.1], [-2.91, 4.0, 17.52], [-0.97, 6.0, 17.57], [-0.97, 4.0, 19.81], [-2.91, 6.0, 20.77], [-0.96, 6.0, 22.35], [-2.9, 7.98, 23.32], [-2.88, 6.0, 25.63], [-0.96, 3.93, 25.69], [-6.8, 5.99, 6.89], [-4.83, 4.0, 6.91], [-4.86, 5.99, 9.36], [-2.92, 7.99, 10.24], [-4.86, 4.0, 11.85], [-6.8, 6.0, 12.81], [-2.91, 8.0, 15.05], [-4.86, 6.0, 15.1], [-2.91, 8.0, 17.52], [-4.86, 6.0, 17.57], [-4.86, 4.0, 19.81], [-6.8, 6.0, 20.77], [-4.86, 6.01, 22.35], [-6.8, 8.01, 23.33], [-6.88, 5.96, 25.62], [-4.88, 4.05, 25.62], [0.97, 1.99, 6.89], [-8.72, 8.0, 6.91], [-8.74, 9.99, 9.36], [-10.69, 7.99, 10.24], [-8.74, 8.0, 11.85], [0.97, 2.0, 12.81], [-10.69, 8.0, 15.05], [-8.74, 10.0, 15.1], [-10.69, 8.0, 17.52], [-8.74, 10.0, 17.57], [-8.74, 8.0, 19.81], [0.97, 2.0, 20.77], [-8.75, 9.99, 22.36], [0.98, 4.0, 23.33], [0.91, 1.96, 25.63], [-8.77, 7.91, 25.65], [0.97, 5.99, 6.89], [2.94, 4.0, 6.91], [-0.97, 2.0, 9.36], [0.97, 3.99, 10.24], [2.91, 4.0, 11.85], [0.97, 6.0, 12.81], [0.97, 4.0, 15.05], [-0.97, 2.0, 15.1], [0.97, 4.0, 17.52], [-0.97, 2.0, 17.57], [2.91, 4.0, 19.81], [-2.91, 2.0, 20.77], [-0.97, 2.01, 22.35], [-2.92, 4.02, 23.33], [-2.88, 2.06, 25.64], [2.91, 4.09, 25.66], [-1.2, 2.23, 37.93], [0.59, 1.8, 35.5], [-1.21, 2.22, 32.94], [0.58, 1.74, 30.39], [-1.19, 2.15, 27.91], [-3.36, 4.45, 37.93], [-1.57, 4.02, 35.5], [-3.36, 4.44, 32.94], [-1.58, 3.97, 30.4], [-3.31, 4.37, 27.88], [-0.34, 5.34, 37.93], [1.45, 4.91, 35.5], [-0.34, 5.33, 32.94], [1.43, 4.9, 30.42], [-0.41, 5.39, 27.98], [-5.52, 6.68, 37.93], [-3.73, 6.24, 35.5], [-5.52, 6.66, 32.94], [-3.7, 6.19, 30.38], [-5.49, 6.59, 27.96], [-2.5, 7.56, 37.93], [-0.71, 7.13, 35.5], [-2.5, 7.55, 32.94], [-4.62, 3.16, 30.39], [-2.57, 7.6, 27.89], [-7.68, 8.9, 37.93], [-5.89, 8.46, 35.5], [-7.68, 8.88, 32.94], [-5.88, 8.42, 30.41], [-7.69, 8.88, 28.0], [-4.66, 9.79, 37.93], [-6.75, 5.35, 35.5], [-4.66, 9.77, 32.94], [-6.78, 5.33, 30.4], [-4.71, 9.81, 27.9], [1.82, 3.12, 37.93], [-8.05, 10.68, 35.5], [1.82, 3.11, 32.94], [-8.03, 10.7, 30.4], [1.77, 3.11, 28.0], [-10.7, 8.01, 37.93], [-8.91, 7.57, 35.5], [-10.7, 7.99, 32.94], [-8.95, 7.55, 30.39], [-10.72, 7.98, 27.81]], "largest_force_eV_per_A": 0.01}, "notes_on_the_results": {"warnings": ["Alone, the slab of YGe₃ has rearranged, moving an atom of Ge by 1.9 Å. Its bare levels are that slab's, and the work is measured against it."]}, "run_times": ["structure search with the learned potential PET-MAD and D3 (125 atoms): 195 s on 16 vCPUs (AMD EPYC).", "r²SCAN+rVV10 relaxation of a slab in our DFT code, 3 runs (45 to 125 atoms): 115 to 829 s each on 16 vCPUs (AMD EPYC).", "r²SCAN+rVV10 single point of a slab in our DFT code, 3 runs (45 to 125 atoms): 77 to 382 s each on 16 vCPUs (AMD EPYC).", "r²SCAN+rVV10 relaxation of a slab in our DFT code, 3 runs (80 to 125 atoms): 233 to 7,190 s each on 16 vCPUs (AMD EPYC).", "r²SCAN+rVV10 single point of a slab in our DFT code, 2 runs (80 to 125 atoms): 476 to 2,900 s each on 16 vCPUs (AMD EPYC)."]}